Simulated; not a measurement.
{"title": "HF breaking the Si–N back bond (to *N) of (*N)₂(*NH)SiF, with H₂O as the proton's relay, on β-Si₃N₄(0001) with 6.0 OH and 6.0 NH per nm²", "sort": "cleavage of a back bond", "process": "chemical etching, by neutral molecules or atoms in a vacuum, with no ions, light or solvent", "equation": "(*N)₂(*NH)SiF + HF(g) + H₂O(g) → (*N)(*NH)SiF₂ + *NH + H₂O(g)", "notation": "A star marks an atom that is bound to the rest of the solid, a dot a dangling bond, and (g) one molecule or atom in the gas.", "surface": "β-Si₃N₄(0001) with 6.0 OH and 6.0 NH per nm². On the reacting Si atom, F took the place of OH.", "molecules": ["HF, hydrogen fluoride", "H₂O, water"], "series": [{"series": "A molecule breaks one of a surface atom's bonds (the etchant: HF; the surface: β-Si₃N₄(0001) with 6.0 OH and 6.0 NH per nm²; the site: 1; the bond: to *N (a back bond); the atom's end groups: F; the atom's bonds to the solid: 3)", "what_changes": "the proton's relay", "here": "H₂O"}, {"series": "A molecule breaks one of a surface atom's bonds (the etchant: HF; the proton's relay: H₂O; the surface: β-Si₃N₄(0001) with 6.0 OH and 6.0 NH per nm²; the site: 1; the atom's end groups: F; the atom's bonds to the solid: 3; the kind of bond: one to the solid)", "what_changes": "the bond", "here": "to *N (a back bond)"}, {"series": "A molecule breaks one of a surface atom's bonds (the etchant: HF; the proton's relay: H₂O; the surface: β-Si₃N₄(0001) with 6.0 OH and 6.0 NH per nm²; the site: 1; the bond: to *N (a back bond); the atom's bonds to the solid: 3)", "what_changes": "the atom's end groups", "here": "F"}, {"series": "A molecule breaks one of a surface atom's bonds (the etchant: HF; the proton's relay: H₂O; the atom's end groups: F; the atom's bonds to the solid: 3; the kind of bond: one to the solid)", "what_changes": "the surface and its site, and where an atom has unlike bonds the one that breaks", "here": "β-Si₃N₄(0001) with 6.0 OH and 6.0 NH per nm²; site 1; (*N)₂(*NH)SiF; bond to *N (a back bond)"}, {"series": "A molecule breaks one of a surface atom's bonds (the etchant: HF; the proton's relay: H₂O; the surface: β-Si₃N₄(0001) with 6.0 OH and 6.0 NH per nm²; the site: 1; the atom's end groups at first: F; the kind of bond: one to the solid; the earlier steps' gas: HF)", "what_changes": "the number of earlier steps on that atom, and where an atom has unlike bonds the one that breaks", "here": "0, (*N)₂(*NH)SiF, bond to *N (a back bond)"}], "method": {"slab": "The slab was cut from the bulk crystal, with five atomic planes. Its lowest layers are held at the bulk's places, and their cut bonds are capped with H. Its top was annealed with the learned potential PET-MAD-S 1.6, and r²SCAN+rVV10 then chose among several forms. For this record DFT relaxed all but the 60 held atoms of the slab's 149 (Si₄₅N₆₀H₃₅O₈F), in a periodic cell of 13.16 by 13.16 Å at 120° (1.50 nm²) that is 25 Å high.", "dft": "Plane-wave PAW DFT in our DFT code, with a cutoff of 570 eV (around which the plane waves fade out), the Γ point alone, Gaussian smearing of 0.01 eV and a dipole correction. Each gas is one molecule in a box, at the same cutoff. Structures were converged on r²SCAN+rVV10's own forces, to 0.03 eV/Å unless a doubt says otherwise, by our optimiser, in which a learned potential only chooses the next point. Each energy is then a single point with a search for lower electronic states, magnetic ones included. The values in HSE06-D3(BJ), rev-vdW-DF2, RPBE and ωB97M-V are such single points on r²SCAN+rVV10's structures, and not those methods' own minima or saddles. RPBE has no dispersion term, so can put a state that dispersion binds, as it does a large adsorbed molecule, far too high. VASP 6.6.1 repeated r²SCAN+rVV10's single points, with its own PAW datasets and a cutoff of 600 eV.", "search": "Paths were searched with the potential PET-MAD (PET-MAD-S 1.6, learned from r²SCAN without spin), with D3(BJ) added. From 2 choices of reacting atoms it relaxed 161 poses with the bonds half made, tried to climb from 11 of them to saddles, and drove the bonds from 16 other starts, and found 17 paths, repeats included. 5 of the lowest paths were then tried in DFT. The record gives one that runs downhill from the gas if there is one, and otherwise the lowest, preferring those without side reactions. Each saddle has a negative curvature in DFT, and was followed down on both sides. A lower path, or another reaction altogether, may exist. Any barrier between the gas and the path's start wasn't searched for in DFT. Beside those counts, a second search from 30 new starts, with another learned potential, offered DFT two further paths. The path that is given came from it. The lowest product was also sought by a second search, from new starts. Adsorbed forms were then sought again, by 234 relaxations on PET-MAD, this time also keeping those in which a proton passes to a base. DFT relaxed none of the new forms.", "clusters": "A value “on a cluster” is the slab's in ωB97M-V, plus the named method's less ωB97M-V's on H13F2N3OSi3, which is cut from each structure around the reacting atoms, with H on its 9 cut bonds. A gas is its own cluster. Those runs are our DFT code's, all-electron and scalar-relativistic, with the functionals in x2c-TZVPPall with added diffuse functions, and with no counterpoise correction. CCSD(T) is on restricted Hartree–Fock orbitals, with a frozen core and frozen natural orbitals, in x2c-TZVPPall, and MP2 adds the step to x2c-QZVPPall with diffuse functions, without extrapolating. Whatever the cluster leaves out, such as most of a molecule's binding by dispersion, stays the hybrid's. As a test of the cut, the change from r²SCAN+rVV10 to ωB97M-V in the barrier differs by 0.01 eV between cluster and slab, or 0% of that value. The lowest product has a cluster of its own, around its reacting atoms and any other changed bonds, which is cut from the surface before the step too. No test of that cut is given.", "zero_point_terms": "They are harmonic, from the vibrations of 13 atoms at and around the reacting bonds, with all the others held.", "warnings": "The optimiser's points go through the program's interface for dynamics, which can warn of a trajectory's energy whenever the search jumps to an unrelated structure. A real change of electronic state at a given structure shows against its single point, and is then listed as a doubt."}, "known_errors": ["Where 17 saddles from the same search were set against experiments, mostly for small molecules on silicon and metals, r²SCAN+rVV10's energy from the gas was off by 0.38 eV on average (70% of their mean size), and too low in 16. Against seven measured activation energies of eliminations from silanes, halodisilanes and germanes in the gas, r²SCAN+rVV10 with zero-point terms was off by 0.18 eV on average (8%), and missed our mark on the changes between like reactions (0.28 eV off, or about 100% of their mean size). On those molecules ωB97M-V (7%) and CCSD(T) (5%) met our marks. The highest step of one atom's removal didn't predict the measured activation energies of eight whole etches of Si and SiO₂, and missed our mark. Three of those, all by halogens or their atoms, had a stage for which no path to a stable product was found, and the other five were off by 0.8 eV on average (about 80%).", "In a random 44 steps with a whole barrier, a harder search from another seed moved that by a mean 0.04 eV (3%), and lowered no highest saddle by over 0.05 eV, but in two it found only a barrier 0.3 or 0.5 eV (5 or 48%) higher. Of eight with a partial or stray path, it lowered one by 1.05 eV (75% of those barriers' mean). Of 11 with no barrier, it gave a saddle in one. ", "Energies are electronic ones, extrapolated to no smearing, with no zero-point, thermal or entropy terms and no spin–orbit coupling. They hold for this slab and coverage, and the slab's size wasn't varied for this case.", "A lower adsorbed form may still lie nearby. "], "reacting_bonds": {"mechanism_searched": "The reacting Si atom gains F, and the N atom from which it parts gains H. The proton goes by way of H₂O, which takes it and gives up one of its own.", "site_and_mechanism": "by a relay", "bonds_to_form": ["Si85–F150", "O152–H151", "N94–H153"], "bonds_to_break": ["F150–H151", "O152–H153", "Si85–N94"]}, "outcome": "Two saddles were found on the path.", "values": [{"quantity": "barrier", "definition": "The energy of saddle 1 less that of the path's start. It's the path's largest rise from a minimum to a later saddle.", "eV": {"r²SCAN+rVV10": 1.2, "CCSD(T) on a cluster": 1.43, "HSE06-D3(BJ)": 1.37, "rev-vdW-DF2": 1.2, "RPBE": 1.56, "ωB97M-V": 1.36, "r²SCAN+rVV10 in VASP": 1.21}, "agreement": "The slab's 4 methods with dispersion span 0.17 eV, or 14% of r²SCAN+rVV10's value.", "zero_point_term_to_add_eV": {"r²SCAN+rVV10": -0.03}}, {"quantity": "saddle's energy from the gas", "definition": "The energy of saddle 1 less that of the reactants apart. It's negative where the saddle lies below the gas's level.", "eV": {"r²SCAN+rVV10": 0.01, "CCSD(T) on a cluster": 0.42, "HSE06-D3(BJ)": 0.28, "rev-vdW-DF2": 0.12, "RPBE": 1.02, "ωB97M-V": 0.29, "r²SCAN+rVV10 in VASP": 0.0}, "agreement": "The slab's 4 methods with dispersion agree on the sign, and span 0.28 eV.", "zero_point_term_to_add_eV": {"r²SCAN+rVV10": 0.14}}, {"quantity": "reverse barrier", "definition": "The energy of saddle 1 less that of the path's end. It's the largest such rise on the way back from the path's end.", "eV": {"r²SCAN+rVV10": 0.69, "CCSD(T) on a cluster": 0.93, "HSE06-D3(BJ)": 0.71, "rev-vdW-DF2": 0.52, "RPBE": 0.5, "ωB97M-V": 0.86, "r²SCAN+rVV10 in VASP": 0.67}, "agreement": "The slab's 4 methods with dispersion span 0.34 eV, or 49% of r²SCAN+rVV10's value.", "zero_point_term_to_add_eV": {"r²SCAN+rVV10": -0.06}}, {"quantity": "adsorption energy", "definition": "The energy of the path's start less that of the reactants apart. It's negative where the gas binds, before it reacts. Only places near the reacting sites were searched.", "eV": {"r²SCAN+rVV10": -1.2, "CCSD(T) on a cluster": -1.01, "HSE06-D3(BJ)": -1.09, "rev-vdW-DF2": -1.08, "RPBE": -0.54, "ωB97M-V": -1.08, "r²SCAN+rVV10 in VASP": -1.21}, "agreement": "The slab's 4 methods with dispersion agree on the sign, and span 0.12 eV, or 10% of r²SCAN+rVV10's value. RPBE, without dispersion, has the same sign as r²SCAN+rVV10.", "zero_point_term_to_add_eV": {"r²SCAN+rVV10": 0.17}}, {"quantity": "reaction energy", "definition": "The energy of the products apart less that of the reactants apart. It's negative where the step releases energy. The surface after was relaxed from this path's end, and may not be in its lowest form.", "eV": {"r²SCAN+rVV10": -0.14, "CCSD(T) on a cluster": 0.0, "HSE06-D3(BJ)": 0.06, "rev-vdW-DF2": 0.08, "RPBE": 0.71, "ωB97M-V": -0.06, "r²SCAN+rVV10 in VASP": -0.12}, "agreement": "The slab's 4 methods with dispersion disagree on the sign, and span 0.22 eV, or 157% of r²SCAN+rVV10's value. RPBE, without dispersion, has the opposite sign to r²SCAN+rVV10.", "zero_point_term_to_add_eV": {"r²SCAN+rVV10": 0.11}}, {"quantity": "reaction energy to the lowest product found", "definition": "The same equation's energy, to the lowest product of a separate search over sites and conformers, which a learned potential proposed and DFT relaxed. No path to that product was calculated. This case's series take this value. Its route or site: by a relay. In it N79 is bonded to H153, Si43 and Si67; Si85 is bonded to F149, F150, N94 and N99; F150 is bonded to Si85; H153 is bonded to N79.", "eV": {"r²SCAN+rVV10": -0.3, "CCSD(T) on a cluster": -0.15, "HSE06-D3(BJ)": -0.12, "rev-vdW-DF2": -0.16, "RPBE": 0.12, "ωB97M-V": -0.17, "r²SCAN+rVV10 in VASP": -0.28}, "agreement": "The slab's 4 methods with dispersion agree on the sign, and span 0.18 eV, or 60% of r²SCAN+rVV10's value. RPBE, without dispersion, has the opposite sign to r²SCAN+rVV10."}, {"quantity": "reaction energy before anything leaves", "definition": "The energy of the path's end less that of the reactants apart.", "eV": {"r²SCAN+rVV10": -0.68, "CCSD(T) on a cluster": -0.51, "HSE06-D3(BJ)": -0.43, "rev-vdW-DF2": -0.4, "RPBE": 0.52, "ωB97M-V": -0.58, "r²SCAN+rVV10 in VASP": -0.67}, "agreement": "The slab's 4 methods with dispersion agree on the sign, and span 0.28 eV, or 41% of r²SCAN+rVV10's value. RPBE, without dispersion, has the opposite sign to r²SCAN+rVV10.", "zero_point_term_to_add_eV": {"r²SCAN+rVV10": 0.2}}, {"quantity": "desorption energy of what leaves", "definition": "The energy of the products apart less that of the path's end. It includes the surface's relaxation afterwards, and no barrier to it was searched for. In r²SCAN+rVV10 its surface after the step lies 0.16 eV above the lowest product found, so a better way to the gas may need up to that much less.", "eV": {"r²SCAN+rVV10": 0.54, "CCSD(T) on a cluster": 0.51, "HSE06-D3(BJ)": 0.49, "rev-vdW-DF2": 0.48, "RPBE": 0.19, "ωB97M-V": 0.52, "r²SCAN+rVV10 in VASP": 0.55}, "agreement": "The slab's 4 methods with dispersion agree on the sign, and span 0.06 eV, or 11% of r²SCAN+rVV10's value. RPBE, without dispersion, has the same sign as r²SCAN+rVV10.", "zero_point_term_to_add_eV": {"r²SCAN+rVV10": -0.09}}], "rate_constants": {"about": "log₁₀ of rates in s⁻¹ over one saddle at one site, by harmonic transition-state theory. Each takes its method's energies, and r²SCAN+rVV10's quantum vibrations of the atoms that the zero-point terms cover, with those under 50 cm⁻¹ raised to that. The spread is that of the methods with dispersion. It isn't the whole error, since tunnelling, other paths, anharmonic motion and the other atoms' entropy are left out. None is given where a barrier is too low for the theory, or from a molecule that the method binds by under 3kT. They haven't been checked against measurements, and aren't rates of growth or etching.", "tables": [{"of": "From the path's start over saddle 1. The molecule can desorb instead, so this doesn't rank gases by how readily they react.", "rates": [{"celsius": 25, "log10_per_second": {"r²SCAN+rVV10": -8.3, "CCSD(T) on a cluster": -12.1, "HSE06-D3(BJ)": -11.0, "rev-vdW-DF2": -8.2, "RPBE": -14.3, "ωB97M-V": -11.0}, "spread_in_decades": 3.9}, {"celsius": 250, "log10_per_second": {"r²SCAN+rVV10": 0.1, "CCSD(T) on a cluster": -2.1, "HSE06-D3(BJ)": -1.5, "rev-vdW-DF2": 0.1, "RPBE": -3.4, "ωB97M-V": -1.5}, "spread_in_decades": 2.2}, {"celsius": 600, "log10_per_second": {"r²SCAN+rVV10": 4.4, "CCSD(T) on a cluster": 3.1, "HSE06-D3(BJ)": 3.5, "rev-vdW-DF2": 4.5, "RPBE": 2.4, "ωB97M-V": 3.5}, "spread_in_decades": 1.4}]}, {"of": "Backwards from the path's end over saddle 1. The molecule can desorb instead, so this doesn't rank gases by how readily they react.", "rates": [{"celsius": 25, "log10_per_second": {"r²SCAN+rVV10": 1.1, "CCSD(T) on a cluster": -2.9, "HSE06-D3(BJ)": 0.7, "rev-vdW-DF2": 3.9, "RPBE": 4.2, "ωB97M-V": -1.9}, "spread_in_decades": 6.8}, {"celsius": 250, "log10_per_second": {"r²SCAN+rVV10": 5.4, "CCSD(T) on a cluster": 3.1, "HSE06-D3(BJ)": 5.2, "rev-vdW-DF2": 7.1, "RPBE": null, "ωB97M-V": 3.7}, "spread_in_decades": 4.0}, {"celsius": 600, "log10_per_second": {"r²SCAN+rVV10": 7.7, "CCSD(T) on a cluster": 6.3, "HSE06-D3(BJ)": 7.6, "rev-vdW-DF2": 8.7, "RPBE": null, "ωB97M-V": 6.7}, "spread_in_decades": 2.4}]}]}, "states": {"about": "All of these are r²SCAN+rVV10's, unless a key names another method. An atom's number is its place in the cell, and a bonded neighbour is any atom within about 1.3 times the sum of the covalent radii, which at a saddle can be a mere contact. Energies count from the surface before the step, with any arriving gas far away. An imaginary wavenumber is from DFT's curvature along a direction that the optimiser's model gave, so its size is a lower limit. Stiff vibrations are the harmonic ones above 1300 cm⁻¹, of the atoms around the reacting bonds alone. A slab's gap and edges are those of the whole thin slab at its k-points, surface states and underside included, so they aren't the material's own. Where a molecule has no bound empty level, its LUMO is a state of its box. The dipole is the whole cell's, and is positive where its positive end is on top.", "in_order": [{"state": "the surface before the step", "is": "a minimum", "lengths_Å": {"Si85–N94": 1.71}, "stiff_vibrations_per_cm": [3425], "bonded_neighbours_Å": {"Si85": "F149 1.60, N99 1.71, N94 1.71, N79 1.72", "N94": "Si85 1.71, Si88 1.72, Si91 1.72"}, "bader_charges_e": {"Si85": 3.26, "N94": -2.41}, "gap_eV": {"r²SCAN+rVV10": 4.69, "HSE06-D3(BJ)": 5.07}, "band_edges_from_the_vacuum_eV": {"r²SCAN+rVV10": {"highest_filled": -6.55, "lowest_empty": -1.87}, "HSE06-D3(BJ)": {"highest_filled": -7.19, "lowest_empty": -2.12}}, "dipole_e_Å": -1.16}, {"state": "the first arriving gas", "is": "a molecule of HF", "lengths_Å": {"F150–H151": 0.92}, "stiff_vibrations_per_cm": [4095], "bonded_neighbours_Å": {"F150": "H151 0.92", "H151": "F150 0.92"}, "bader_charges_e": {"F150": -0.72, "H151": 0.72}, "homo_lumo_gap_eV": {"r²SCAN+rVV10": 9.73, "HSE06-D3(BJ)": 10.74}}, {"state": "the second arriving gas", "is": "a molecule of H₂O", "lengths_Å": {"O152–H153": 0.96}, "stiff_vibrations_per_cm": [1643, 3811, 3912], "bonded_neighbours_Å": {"O152": "H153 0.96, H154 0.96", "H153": "O152 0.96"}, "bader_charges_e": {"O152": -1.14, "H153": 0.57}, "homo_lumo_gap_eV": {"r²SCAN+rVV10": 7.22, "HSE06-D3(BJ)": 7.97}}, {"state": "the path's start", "is": "a minimum", "energy_eV": -1.2, "lengths_Å": {"Si85–F150": 3.64, "O152–H151": 1.47, "N94–H153": 3.06, "F150–H151": 0.99, "O152–H153": 0.96, "Si85–N94": 1.72}, "stiff_vibrations_per_cm": [1672, 2792, 3473, 3555, 3837], "bonded_neighbours_Å": {"Si85": "F149 1.60, N99 1.69, N79 1.72, N94 1.72", "N94": "Si85 1.72, Si91 1.72, Si88 1.72", "F150": "H151 0.99", "H151": "F150 0.99", "O152": "H153 0.96, H154 0.98", "H153": "O152 0.96"}, "bader_charges_e": {"Si85": 3.27, "N94": -2.41, "F150": -0.78, "H151": 0.73, "O152": -1.2, "H153": 0.6, "sum over the atoms from the gas": 0.0}, "gap_eV": {"r²SCAN+rVV10": 4.68, "HSE06-D3(BJ)": 5.07}, "dipole_e_Å": -1.11}, {"state": "saddle 1", "is": "a saddle", "energy_eV": 0.01, "lengths_Å": {"Si85–F150": 1.83, "O152–H151": 1.01, "N94–H153": 1.45, "F150–H151": 1.54, "O152–H153": 1.14, "Si85–N94": 1.82}, "angles_deg": {"H151–F150–Si85": 113, "N94–Si85–F150": 97, "F150–H151–O152": 145, "H153–O152–H151": 94, "O152–H153–N94": 165, "Si85–N94–H153": 100}, "imaginary_wavenumber_per_cm": 418, "stiff_vibrations_per_cm": [1617, 1681, 1743, 3067, 3528, 3563], "bonded_neighbours_Å": {"Si85": "F149 1.66, F150 1.83, N99 1.72, N94 1.82, N79 1.83", "N94": "Si91 1.77, Si88 1.77, Si85 1.82", "F150": "Si85 1.83", "H151": "O152 1.01", "O152": "H154 0.98, H151 1.01, H153 1.14", "H153": "O152 1.14"}, "bader_charges_e": {"Si85": 3.27, "N94": -2.3, "F150": -0.85, "H151": 0.67, "O152": -1.18, "H153": 0.59}, "gap_eV": {"r²SCAN+rVV10": 4.69, "HSE06-D3(BJ)": 5.08}, "dipole_e_Å": -0.85}, {"state": "intermediate 1", "is": "a minimum", "energy_eV": -0.24, "lengths_Å": {"Si85–F150": 1.72, "O152–H151": 0.97, "N94–H153": 1.07, "F150–H151": 1.94, "O152–H153": 1.71, "Si85–N94": 1.88}}, {"state": "saddle 2", "is": "a saddle", "energy_eV": -0.23, "lengths_Å": {"Si85–F150": 1.71, "O152–H151": 0.96, "N94–H153": 1.06, "F150–H151": 2.24, "O152–H153": 1.77, "Si85–N94": 1.93}, "angles_deg": {"H151–F150–Si85": 102, "N94–Si85–F150": 116, "F150–H151–O152": 129, "H153–O152–H151": 105, "O152–H153–N94": 162, "Si85–N94–H153": 98}, "imaginary_wavenumber_per_cm": 38, "stiff_vibrations_per_cm": [1646, 2831, 3528, 3736, 3826], "bonded_neighbours_Å": {"Si85": "F149 1.68, F150 1.71, N99 1.74, N79 1.78, N94 1.93", "N94": "H153 1.06, Si91 1.82, Si88 1.83, Si85 1.93", "F150": "Si85 1.71", "H151": "O152 0.96", "O152": "H151 0.96, H154 0.97", "H153": "N94 1.06"}, "bader_charges_e": {"Si85": 3.28, "N94": -2.1, "F150": -0.87, "H151": 0.6, "O152": -1.17, "H153": 0.49}, "gap_eV": {"r²SCAN+rVV10": 4.69, "HSE06-D3(BJ)": 5.08}, "dipole_e_Å": -1.01}, {"state": "the path's end", "is": "a minimum", "energy_eV": -0.68, "lengths_Å": {"Si85–F150": 1.6, "O152–H151": 0.96, "N94–H153": 1.01, "F150–H151": 4.22, "O152–H153": 2.88, "Si85–N94": 2.96}, "stiff_vibrations_per_cm": [1650, 3512, 3554, 3562, 3871], "bonded_neighbours_Å": {"Si85": "F149 1.60, F150 1.60, N99 1.68, N79 1.70", "N94": "H153 1.01, Si91 1.70, Si88 1.71", "F150": "Si85 1.60", "H151": "O152 0.96", "O152": "H151 0.96, H154 0.97", "H153": "N94 1.01"}, "bader_charges_e": {"Si85": 3.3, "N94": -2.01, "F150": -0.9, "H151": 0.59, "O152": -1.21, "H153": 0.42}, "gap_eV": {"r²SCAN+rVV10": 4.7, "HSE06-D3(BJ)": 5.08}, "dipole_e_Å": -0.86}, {"state": "the surface after the step", "is": "a minimum", "lengths_Å": {"Si85–F150": 1.6, "N94–H153": 1.02, "Si85–N94": 2.88}, "stiff_vibrations_per_cm": [3474, 3519], "bonded_neighbours_Å": {"Si85": "F149 1.59, F150 1.60, N99 1.69, N79 1.70", "N94": "H153 1.02, Si91 1.71, Si88 1.72", "F150": "Si85 1.60", "H153": "N94 1.02"}, "bader_charges_e": {"Si85": 3.3, "N94": -1.99, "F150": -0.9, "H153": 0.41}, "gap_eV": {"r²SCAN+rVV10": 4.69, "HSE06-D3(BJ)": 5.08}, "band_edges_from_the_vacuum_eV": {"r²SCAN+rVV10": {"highest_filled": -6.55, "lowest_empty": -1.86}, "HSE06-D3(BJ)": {"highest_filled": -7.2, "lowest_empty": -2.11}}, "dipole_e_Å": -1.15}, {"state": "the leaving gas", "is": "a molecule of H₂O", "lengths_Å": {"O152–H151": 0.96}, "stiff_vibrations_per_cm": [1642, 3814, 3914], "bonded_neighbours_Å": {"H151": "O152 0.96", "O152": "H151 0.96, H154 0.96"}, "bader_charges_e": {"H151": 0.57, "O152": -1.14}, "homo_lumo_gap_eV": {"r²SCAN+rVV10": 7.22, "HSE06-D3(BJ)": 7.97}}]}, "structures": {"about": "Positions in Å of the reacting groups and the atoms that hold them, with the vacuum along +z. The minima and saddles are r²SCAN+rVV10's. The slab is periodic in its plane, so two bonded atoms may be printed a cell apart.", "the path's start": "N79 1.99 1.40 11.53; Si85 1.55 2.23 12.97; Si88 3.90 4.03 13.01; Si91 1.15 5.16 13.00; N94 2.20 3.81 13.16; N99 -0.13 2.37 12.94; F149 2.10 1.41 14.23; F150 -0.29 1.16 15.93; H151 0.16 2.03 16.07; O152 0.83 3.33 16.26; H153 1.78 3.25 16.14; H154 0.55 4.06 15.67", "saddle 1": "N79 1.93 1.41 11.62; Si85 1.49 2.12 13.25; Si88 3.94 4.03 13.01; Si91 1.15 5.14 13.00; N94 2.22 3.78 13.37; N99 -0.15 2.45 12.87; F149 2.66 1.22 14.01; F150 0.82 2.06 14.95; H151 1.47 3.10 15.88; O152 1.96 3.98 15.91; H153 2.23 3.96 14.81; H154 1.23 4.64 15.88", "saddle 2": "N79 1.90 1.36 11.62; Si85 1.44 1.97 13.22; Si88 3.97 4.02 13.01; Si91 1.11 5.13 13.01; N94 2.21 3.73 13.41; N99 -0.11 2.63 12.80; F149 2.77 1.31 14.02; F150 0.65 1.35 14.61; H151 1.44 2.68 16.23; O152 1.77 3.59 16.16; H153 2.22 3.78 14.46; H154 0.99 4.14 16.12", "the path's end": "N79 1.84 1.21 11.55; Si85 1.03 1.35 13.04; Si88 3.96 4.05 13.07; Si91 1.16 5.24 13.05; N94 2.28 4.02 13.39; N99 -0.13 2.56 12.87; F149 2.04 1.47 14.28; F150 0.12 0.14 13.57; H151 -0.66 2.95 16.63; O152 -0.34 2.96 15.72; H153 2.05 3.45 14.20; H154 -0.17 3.89 15.50"}, "notes_on_the_results": {"doubts": ["The crystal's own narrow channels run straight through the slab, to its held back. Its lowest empty level lies at its back."]}, "run_times": ["r²SCAN+rVV10 relaxation in our DFT code, with the learned potential PET-MAD choosing the steps, 14 runs (149 to 154 atoms): 37 to 104 s each on 16 vCPUs (AMD EPYC, Intel Xeon).", "r²SCAN+rVV10 single point in our DFT code, with a search for lower electronic states, 19 runs (149 to 154 atoms): 48 to 201 s each on 16 vCPUs (AMD EPYC, Intel Xeon).", "search for the lowest product with the learned potential PET-MAD and D3(BJ), 2 runs (151 to 154 atoms): 591 to 1,384 s each on 16 vCPUs (AMD EPYC).", "search for the step's paths with the learned potential PET-MAD and D3(BJ) (154 atoms): 4,807 s on 16 vCPUs (AMD EPYC).", "starts for a second search with the learned potential PET-MAD and D3(BJ) (154 atoms): 560 s on 8 vCPUs (AMD EPYC).", "searches for saddles and their ends with a learned potential, and not DFT (154 atoms): 186 s on one shared H100.", "single points on a second search's paths with the learned potential PET-MAD and D3(BJ) (154 atoms): 255 s on 4 vCPUs (AMD EPYC).", "r²SCAN+rVV10 relaxation of a molecule in our DFT code, with the learned potential PET-MAD choosing the steps, 3 runs (2 to 3 atoms): 11 to 16 s each on 8 vCPUs (AMD EPYC).", "r²SCAN+rVV10 single point of a molecule in our DFT code, with a search for lower electronic states, 3 runs (2 to 3 atoms): 12 to 21 s each on 8 vCPUs (AMD EPYC).", "r²SCAN+rVV10 search for saddles and their ends in our DFT code, with the learned potential PET-MAD choosing the steps (154 atoms): 1,554 s on 16 vCPUs (AMD EPYC).", "first guesses at the step's saddles with the learned potential PET-MAD and D3(BJ) (151 atoms): 391 s on 16 vCPUs (AMD EPYC).", "relaxations with a learned potential, and not DFT (151 atoms): 67 s on one shared H100.", "checks of the proposed structures with the learned potential PET-MAD and D3(BJ) (151 atoms): 31 s on 8 vCPUs (AMD EPYC).", "rev-vdW-DF2 single point in our DFT code, with a search for lower electronic states, 2 runs (149 to 151 atoms): 38 to 41 s each on 16 vCPUs (AMD EPYC).", "RPBE single point in our DFT code, with a search for lower electronic states, 2 runs (149 to 151 atoms): 27 to 29 s each on 16 vCPUs (AMD EPYC).", "HSE06-D3(BJ) single point in our DFT code, with a search for lower electronic states, 2 runs (149 to 151 atoms): 13 s each on one H200.", "ωB97M-V single point in our DFT code, with a search for lower electronic states, 2 runs (149 to 151 atoms): 25 to 31 s each on one H200.", "rev-vdW-DF2 single point of a molecule in our DFT code, with a search for lower electronic states, 3 runs (2 to 3 atoms): 9 to 13 s each on 8 vCPUs (AMD EPYC).", "RPBE single point of a molecule in our DFT code, with a search for lower electronic states, 3 runs (2 to 3 atoms): 6 to 7 s each on 8 vCPUs (AMD EPYC).", "HSE06-D3(BJ) single point of a molecule in our DFT code, with a search for lower electronic states, 3 runs (2 to 3 atoms): 12 to 16 s each on 8 vCPUs (AMD EPYC).", "ωB97M-V single point of a molecule in our DFT code, with a search for lower electronic states, 3 runs (2 to 3 atoms): 30 to 83 s each on 8 vCPUs (AMD EPYC, Intel Xeon).", "rev-vdW-DF2 single points on 5 structures in our DFT code, with a search for lower electronic states (154 atoms): 201 s on 16 vCPUs (AMD EPYC).", "RPBE single points on 5 structures in our DFT code, with a search for lower electronic states (154 atoms): 136 s on 16 vCPUs (AMD EPYC).", "HSE06-D3(BJ) single points on 5 structures in our DFT code, with a search for lower electronic states (154 atoms): 80 s on one H200.", "ωB97M-V single points on 5 structures in our DFT code, with a search for lower electronic states (154 atoms): 145 s on one H200.", "r²SCAN+rVV10 force constants by finite differences in our DFT code, 6 runs (149 to 154 atoms): 384 to 946 s each on 16 vCPUs (AMD EPYC).", "r²SCAN+rVV10 force constants by finite differences in our DFT code, 3 runs (2 to 3 atoms): 25 to 37 s each on 8 vCPUs (AMD EPYC).", "search for adsorbed complexes with the learned potential PET-MAD and D3(BJ), 2 runs (154 atoms): 1,262 to 1,541 s each on 16 vCPUs (AMD EPYC).", "single points of a molecule or a capped cluster in HSE06-D3(BJ), ωB97M-V, r²SCAN+rVV10, in a triple-zeta basis, in our DFT code, 11 runs (2 to 22 atoms): 3 to 27 s each on 8 vCPUs (AMD EPYC, AMD EPYC 9755).", "CCSD(T) of a molecule or a capped cluster in a triple-zeta basis, with MP2 in a quadruple-zeta one, in our DFT code, 8 runs (17 to 22 atoms): 63 to 157 s each on 16 vCPUs (AMD EPYC, AMD EPYC 9755).", "CCSD(T) of a molecule or a capped cluster in a triple-zeta basis, with MP2 in a quadruple-zeta one, in our DFT code, 3 runs (2 to 3 atoms): 4 to 8 s each on 8 vCPUs (AMD EPYC)."]}